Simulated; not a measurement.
{"formula": "TlCuPaSe3", "space_group": "Cmcm", "property": "band gap", "method": {"name": "HSE06, without phonons or spin–orbit coupling", "program": "dft", "known_error": "We have no test on such magnets, and in our tests on four magnetic dioxides of actinides HSE06 missed the measured gap by 0.3 eV on average."}, "notes": ["Whether the gap is direct is judged in the zone of the magnetic cell, which is twice as large as the crystal's primitive cell and folds its bands.", "Spin–orbit coupling, which is left out, splits a partly filled f shell, and may change this gap markedly.", "The remaining notes are on the crystal's structure and ground state.", "Few compounds of Pa have been made, so a missing competing phase is likelier than usual.", "A partly filled 5f shell has several states in r²SCAN, and a calculation can end in one that is up to 0.1 eV per atom above the lowest, with another gap and another ranking of the magnetic orders.", "r²SCAN puts the filled 5f levels of protactinium too high and the empty ones too low, so the real gap may be much wider than r²SCAN's.", "r²SCAN+rVV10 can choose the wrong magnetic order, or give one to a crystal that really has none."], "caution": "The crystal's structure or ground state is in some doubt; see the notes after the results.", "values": {"band_gap_eV": 2.18, "gap_type": "indirect, but nearly direct", "least_direct_gap_eV": 2.2, "band_gap_with_spin_orbit_eV": null}, "structure": {"cell": {"a": 4.121, "b": 14.244, "c": 10.742}, "sites": [["Tl", "4c", 0, 0.2518, 0.25], ["Cu", "4c", 0, 0.535, 0.25], ["Pa", "4a", 0, 0, 0], ["Se", "4c", 0, 0.9342, 0.25], ["Se", "8f", 0, 0.3682, 0.5629]], "relaxed_in": "r²SCAN+rVV10", "starting_structure": "a calculated one from the Open Quantum Materials Database"}, "ground_state": {"method": "r²SCAN+rVV10", "program": "dft", "energy_above_hull_meV_per_atom": 0, "band_gap_eV": 0.68, "band_gap_with_spin_orbit_eV": 0.46, "magnetic_order": "antiferromagnetic"}, "notes_on_the_results": {"notes": ["HSE06 with spin–orbit coupling isn't set up here for magnets. The change that the coupling makes in r²SCAN+rVV10 would leave a gap of 1.95 eV, but what it does to this partly filled shell there needn't hold in HSE06.", "The remaining notes are on the crystal's structure and ground state.", "The ground state's moments on protactinium are the spins alone, without the orbital moments that spin–orbit coupling brings. The real moments on protactinium, and their order, may be quite different, or they may vanish.", "Against the structure on which the magnetic orders were first compared, the lowest one's relaxation strains the crystal by up to 3.0%.", "The ground state's band edges weren't searched for again with spin–orbit coupling, so its gap with that may be too wide."]}, "run_times": {"this_property": ["HSE06 single point with band energies, with its SCF unconverged, 2 runs (24 atoms, 12 k-points, bands at 7 k-points, spin-polarised): 7.2 to 11 min each on 32 vCPUs (Intel Xeon).", "PBEsol+U single point, 2 runs (24 atoms, 4 k-points, spin-polarised): 58 s to 8.3 min each on 4 vCPUs (Intel Xeon).", "PBEsol+U search for the lowest filling of the orbitals (24 atoms, 4 k-points, spin-polarised, light settings): 8.8 min on 4 vCPUs (Intel Xeon).", "HSE06 single point with band energies (24 atoms, 12 k-points, bands at 7 k-points, spin-polarised): 22 min on 32 vCPUs (Intel Xeon).", "Together these used 22 vCPU-hours."]}}